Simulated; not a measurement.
{"material": "amorphous SiO₂/largely crystalline HfO₂ with an oxide layer of Ta, at 3.6×10¹⁴ cations/cm²", "family": "thinner and thicker dipole layers between amorphous silica and largely crystalline hafnia", "design": {"dopant": "Ta", "codopant": null, "share": 50, "cations": 4}, "added_cations_1e14_per_cm2": {"Ta": 3.63}, "method": "Learned potentials made this structure. NEP89 quenched the two films, and PET-MAD relaxed them, and then, with every mass set to 25 u, melted the middle of the stack at 5000 K, held it at 3200 K for 4.5 ps, cooled it to 1400 K in 9 ps and then to 100 K, and relaxed it. r²SCAN at 500 eV (PAW, Γ point, dipole correction) then relaxed it for up to 12 steps, towards 0.12 eV/Å. Atoms tagged 0 stayed where the potentials put them, and those tagged 2 moved as one body. The undoped stacks' and crystalline oxides' values were calculated beforehand in the DFT code, with the same PAW files. A threshold shift is the vacuum step of a blank, which is the same stack with a layer of HfO₂, less this stack's. The blank's layer has as many cations as this one. What HSE06 adds to the blank is taken from a blank with eight. No cell was tested for whether bonds still join the silica to the hafnia.", "check_against_measurements": "At this dose the method failed its check. With La, Al and Y, mean shifts from the blank were 0.165 V off, where predicting no shift gives 0.166, though the three came out in the measured order. From the stack with no layer, which wasn't the check's zero, they were 0.05 V off. The measured values were interpolated or scaled from other doses, and the other elements and quantities are unchecked at this one. Measured with Ta alone, in other stacks: about +0.1 V from a cap of unknown dose (Sato et al., VLSI Symposium 2008).", "limits": "There is no silicon channel, gate metal or fixed charge, and the layer was put at the interface by hand. The potentials have no explicit long-range electrostatics. PET-MAD's energies favour large dipoles more than r²SCAN's do, so it probably exaggerates differences between layers. The slab's free faces can set its gap. The melt's height is fixed by an assumed volume for each oxide, which the added thickness mostly repeats.", "note": "This is one small glass. Its step scatters from glass to glass by 0.6 to 1.2 V, depending on the layer, so only the mean of many is a prediction. A state's shares are as the DFT code divides it among the atoms, and another division would give other shares.", "zero_of_the_shifts": "The blank only adds HfO₂ to HfO₂, which should shift nothing, yet its vacuum step lies 0.21 ± 0.05 V from that of the stack with no layer, for an unknown cause. So the zero of these shifts is unsure by about that much, and those from the blank were mostly more negative than the measured ones.", "threshold_shift_of_all_cells_V": {"mean": -0.264, "standard_error": 0.068, "cells": 128, "mean_from_the_stack_with_no_layer": -0.051}, "r2SCAN": {"vacuum_step_hafnia_less_silica_eV": -0.373, "slab_gap_eV": 3.981, "highest_filled_state_shares": {"Si": 0.0, "O": 0.95, "Hf": 0.05, "Ta": 0.0}, "lowest_empty_state_shares": {"Si": 0.01, "O": 0.33, "Hf": 0.1, "Ta": 0.56}, "threshold_shift_V": -1.283, "largest_force_left_eV_per_angstrom": 0.104, "dopants": {"Ta": {"effective_coordination_number": 4.46, "oxygen_bond_angstrom": 1.899, "share_of_its_oxygens_on_Si": 0.11, "share_of_its_oxygens_on_Hf": 0.89}}, "Si_O_Si_bridges": 47, "oxygens_on_one_Si": 2, "O_O_bonds": 0}, "structure_from_the_learned_potentials": {"cell_angstrom": [10.5, 10.5, 28.0], "elements": "Si O O Si O O Si O O O O O O O O O O O Si Si O Si O O O O Si Si O O Si O O Si Si O Si O Si Si O O O O Si Si O O O O O O O Si Si O O O Si Si Si O O Si O O O Si O O O Si O O O O Hf O O O O Hf O O O O Hf O O O O O O Hf O Hf O O Hf O O O O Hf Hf Hf Hf Hf O Hf Hf Hf Hf O Hf Hf Hf O Hf O O O O Hf O Hf O O O O O O O O O O Hf O O Hf O Hf O O O Ta Ta O O O O Ta O O Ta O O O", "tags": "00100110100011011001000010011011101100100111100001101101110010010111010111121121111211222212122221221222112121112122112211122111221212221122211211111111111111", "positions_angstrom": [[9.808, 4.388, 5.994], [6.827, 3.411, 7.788], [9.758, 6.055, 11.775], [0.954, 9.727, 6.442], [6.502, 7.398, 5.446], [4.902, 6.731, 9.871], [2.978, 4.491, 9.157], [2.878, 5.903, 8.35], [8.712, 7.473, 9.777], [0.759, 0.532, 5.456], [5.803, 4.938, 5.998], [9.678, 7.114, 7.45], [5.342, 5.592, 12.242], [4.355, 0.888, 11.536], [9.866, 4.404, 7.609], [2.978, 8.304, 9.24], [9.738, 1.242, 11.651], [4.779, 7.23, 7.283], [6.358, 0.833, 6.43], [8.593, 0.23, 11.148], [8.28, 4.0, 5.6], [10.03, 7.358, 5.886], [0.396, 3.266, 5.502], [7.738, 0.859, 7.328], [6.357, 4.436, 10.157], [0.888, 8.255, 5.76], [6.811, 3.658, 6.192], [10.115, 6.949, 10.467], [2.386, 9.839, 11.278], [4.859, 0.7, 7.146], [0.081, 4.444, 9.033], [3.134, 7.277, 11.69], [5.707, 2.946, 12.24], [3.263, 0.778, 7.58], [5.821, 3.408, 9.026], [3.304, 4.822, 10.732], [3.914, 7.117, 8.626], [10.159, 9.804, 7.464], [5.762, 1.603, 11.277], [6.037, 6.415, 6.641], [4.265, 3.652, 8.607], [10.472, 3.56, 12.54], [5.864, 1.954, 9.707], [1.554, 3.728, 9.025], [4.182, 6.119, 11.21], [0.844, 1.93, 6.307], [7.196, 6.24, 7.8], [6.655, 10.052, 5.449], [10.175, 5.834, 5.32], [1.834, 1.844, 11.498], [0.397, 5.965, 9.46], [2.39, 1.992, 6.87], [0.697, 8.09, 10.787], [2.898, 0.793, 10.824], [7.415, 8.677, 5.843], [8.622, 9.401, 12.125], [9.54, 3.907, 10.17], [3.08, 0.932, 9.21], [9.21, 0.554, 7.976], [8.287, 7.394, 8.218], [0.451, 2.009, 12.363], [6.299, 2.237, 5.585], [8.869, 8.301, 5.199], [2.302, 8.337, 10.742], [10.222, 1.77, 7.506], [7.888, 4.381, 12.285], [7.085, 0.74, 11.531], [6.358, 4.383, 11.781], [7.6, 8.695, 7.485], [8.876, 0.199, 9.542], [2.43, 9.941, 7.11], [9.409, 4.465, 11.717], [4.469, 2.817, 16.914], [8.209, 5.224, 17.263], [6.432, 5.419, 19.117], [6.368, 8.97, 22.79], [6.406, 4.168, 17.363], [4.669, 8.095, 16.986], [2.87, 8.973, 22.792], [6.226, 2.717, 18.844], [9.831, 7.968, 18.926], [9.75, 9.348, 17.326], [8.108, 0.2, 17.044], [4.615, 6.567, 20.788], [6.711, 9.135, 15.032], [6.385, 7.944, 18.837], [4.613, 2.569, 22.364], [9.866, 6.531, 22.749], [1.117, 9.292, 20.979], [2.867, 3.718, 22.801], [9.899, 5.443, 19.139], [6.364, 1.276, 22.735], [4.66, 5.323, 17.323], [2.867, 10.407, 21.258], [1.109, 1.322, 20.779], [6.369, 10.408, 21.262], [4.613, 1.317, 20.778], [9.714, 2.765, 18.572], [9.868, 10.411, 21.265], [9.868, 8.975, 22.796], [2.919, 2.738, 18.953], [4.618, 9.29, 20.973], [8.117, 1.32, 20.782], [4.618, 7.823, 22.368], [1.146, 1.554, 18.565], [7.947, 1.498, 18.664], [1.114, 2.569, 22.369], [2.839, 4.288, 17.555], [6.362, 3.718, 22.792], [1.135, 7.025, 18.735], [8.128, 6.772, 18.68], [9.053, 1.825, 15.664], [8.12, 7.824, 22.369], [8.156, 8.087, 17.104], [6.365, 5.158, 21.268], [2.866, 5.159, 21.274], [4.687, 6.812, 18.675], [1.174, 3.155, 17.255], [1.118, 7.826, 22.374], [9.865, 1.279, 22.739], [1.06, 5.622, 17.214], [2.86, 0.103, 19.138], [2.975, 7.954, 18.87], [9.867, 5.161, 21.275], [8.12, 6.57, 20.787], [3.1, 9.36, 17.342], [1.148, 8.63, 17.316], [6.422, 0.134, 19.103], [8.118, 4.044, 20.982], [8.121, 9.292, 20.976], [2.809, 5.488, 19.159], [2.867, 6.53, 22.745], [9.934, 0.209, 19.011], [2.863, 1.276, 22.73], [1.116, 4.045, 20.987], [6.37, 6.528, 22.739], [6.39, 9.25, 17.203], [7.673, 2.592, 16.877], [4.612, 4.041, 20.976], [8.115, 2.572, 22.369], [9.864, 3.72, 22.801], [4.547, 1.47, 18.651], [2.45, 0.949, 16.99], [1.113, 6.572, 20.791], [6.036, 4.016, 15.191], [4.374, 3.218, 15.08], [1.901, 0.753, 15.195], [9.711, 3.687, 15.66], [0.583, 1.411, 13.877], [8.129, 0.98, 14.141], [2.47, 9.558, 15.217], [8.185, 9.622, 14.048], [0.126, 0.779, 16.437], [9.58, 9.194, 15.116], [10.056, 4.335, 17.419], [3.055, 4.4, 15.356], [4.825, 0.108, 17.165], [3.41, 1.658, 14.425]]}, "structure_after_r2SCAN": {"cell_angstrom": [10.5, 10.5, 28.0], "elements": "Si O O Si O O Si O O O O O O O O O O O Si Si O Si O O O O Si Si O O Si O O Si Si O Si O Si Si O O O O Si Si O O O O O O O Si Si O O O Si Si Si O O Si O O O Si O O O Si O O O O Hf O O O O Hf O O O O Hf O O O O O O Hf O Hf O O Hf O O O O Hf Hf Hf Hf Hf O Hf Hf Hf Hf O Hf Hf Hf O Hf O O O O Hf O Hf O O O O O O O O O O Hf O O Hf O Hf O O O Ta Ta O O O O Ta O O Ta O O O", "tags": "00100110100011011001000010011011101100100111100001101101110010010111010111121121111211222212122221221222112121112122112211122111221212221122211211111111111111", "positions_angstrom": [[9.808, 4.388, 5.994], [6.827, 3.411, 7.788], [9.847, 6.077, 11.76], [0.954, 9.727, 6.442], [6.502, 7.398, 5.446], [4.911, 6.72, 9.858], [2.986, 4.498, 9.169], [2.878, 5.903, 8.35], [8.735, 7.472, 9.771], [0.759, 0.532, 5.456], [5.803, 4.938, 5.998], [9.678, 7.114, 7.45], [5.389, 5.611, 12.232], [4.508, 0.831, 11.509], [9.866, 4.404, 7.609], [3.009, 8.321, 9.241], [9.994, 1.256, 11.548], [4.779, 7.23, 7.283], [6.358, 0.833, 6.43], [8.756, 0.312, 11.135], [8.28, 4.0, 5.6], [10.03, 7.358, 5.886], [0.396, 3.266, 5.502], [7.738, 0.859, 7.328], [6.371, 4.452, 10.155], [0.888, 8.255, 5.76], [6.811, 3.658, 6.192], [10.159, 6.98, 10.449], [2.462, 9.87, 11.286], [4.859, 0.7, 7.146], [0.103, 4.468, 9.019], [3.172, 7.296, 11.689], [5.783, 2.984, 12.285], [3.263, 0.778, 7.58], [5.829, 3.42, 9.033], [3.324, 4.835, 10.739], [3.914, 7.117, 8.626], [10.159, 9.804, 7.464], [5.886, 1.618, 11.308], [6.037, 6.415, 6.641], [4.265, 3.652, 8.607], [10.601, 3.586, 12.471], [5.925, 1.985, 9.741], [1.565, 3.738, 9.015], [4.21, 6.13, 11.216], [0.844, 1.93, 6.307], [7.196, 6.24, 7.8], [6.655, 10.052, 5.449], [10.175, 5.834, 5.32], [2.042, 1.935, 11.412], [0.424, 5.992, 9.428], [2.39, 1.992, 6.87], [0.745, 8.122, 10.755], [3.038, 0.795, 10.812], [7.415, 8.677, 5.843], [8.838, 9.426, 11.987], [9.566, 3.939, 10.153], [3.161, 0.915, 9.199], [9.21, 0.554, 7.976], [8.287, 7.394, 8.218], [0.668, 2.063, 12.294], [6.299, 2.237, 5.585], [8.869, 8.301, 5.199], [2.347, 8.366, 10.748], [10.222, 1.77, 7.506], [7.968, 4.411, 12.237], [7.275, 0.873, 11.573], [6.433, 4.43, 11.772], [7.6, 8.695, 7.485], [8.898, 0.24, 9.526], [2.43, 9.941, 7.11], [9.498, 4.487, 11.701], [5.114, 2.829, 16.571], [8.896, 5.262, 16.968], [7.127, 5.451, 18.827], [7.069, 9.012, 22.518], [7.084, 4.217, 17.032], [5.358, 8.137, 16.771], [3.571, 9.015, 22.52], [6.879, 2.778, 18.558], [10.526, 7.982, 18.685], [10.44, 9.377, 17.132], [8.809, 0.256, 16.826], [5.316, 6.61, 20.515], [7.246, 9.153, 14.923], [7.068, 7.97, 18.638], [5.314, 2.612, 22.092], [10.567, 6.574, 22.476], [1.818, 9.334, 20.706], [3.567, 3.76, 22.529], [10.591, 5.456, 18.857], [7.065, 1.319, 22.462], [5.336, 5.358, 17.057], [3.568, 10.449, 20.986], [1.81, 1.364, 20.507], [7.07, 10.45, 20.99], [5.313, 1.359, 20.506], [10.368, 2.785, 18.266], [10.569, 10.454, 20.992], [10.569, 9.017, 22.524], [3.61, 2.792, 18.669], [5.318, 9.332, 20.7], [8.818, 1.363, 20.51], [5.319, 7.866, 22.096], [1.824, 1.582, 18.297], [8.591, 1.585, 18.409], [1.815, 2.612, 22.096], [3.522, 4.326, 17.257], [7.062, 3.76, 22.519], [1.83, 7.044, 18.461], [8.811, 6.788, 18.418], [9.719, 1.792, 15.439], [8.82, 7.866, 22.097], [8.827, 8.142, 16.887], [7.066, 5.2, 20.995], [3.566, 5.201, 21.002], [5.364, 6.84, 18.418], [1.859, 3.184, 16.985], [1.818, 7.868, 22.101], [10.566, 1.321, 22.467], [1.739, 5.654, 16.917], [3.531, 0.156, 18.86], [3.651, 8.003, 18.614], [10.568, 5.204, 21.003], [8.821, 6.612, 20.514], [3.774, 9.395, 17.076], [1.825, 8.638, 17.041], [7.118, 0.179, 18.84], [8.818, 4.086, 20.709], [8.822, 9.335, 20.704], [3.49, 5.529, 18.871], [3.568, 6.573, 22.473], [10.648, 0.229, 18.78], [3.564, 1.318, 22.457], [1.817, 4.087, 20.714], [7.071, 6.57, 22.467], [7.056, 9.302, 17.064], [8.3, 2.623, 16.582], [5.313, 4.083, 20.704], [8.816, 2.614, 22.096], [10.565, 3.763, 22.529], [5.21, 1.538, 18.375], [3.14, 0.986, 16.716], [1.814, 6.615, 20.519], [6.651, 4.107, 14.896], [5.001, 3.268, 14.741], [2.473, 0.784, 14.978], [10.363, 3.668, 15.406], [0.933, 1.472, 13.786], [8.608, 0.995, 14.001], [3.112, 9.614, 14.944], [8.69, 9.642, 13.943], [0.809, 0.799, 16.293], [10.196, 9.304, 14.889], [10.745, 4.359, 17.128], [3.719, 4.472, 15.068], [5.495, 0.146, 16.925], [3.875, 1.76, 14.15]]}, "run_times": ["melt and quench of 2 cells with the learned potential PET-MAD, 64 runs (158 atoms): 1,997 to 5,531 s each on 4 vCPUs (AMD EPYC, Intel Xeon).", "r²SCAN relaxation, 128 runs (158 atoms): 118 to 1,079 s each on 16 vCPUs (AMD EPYC, Intel Xeon).", "HSE06 single point, 4 runs (158 atoms): 459 to 984 s each on 16 vCPUs (AMD EPYC, Intel Xeon)."]}